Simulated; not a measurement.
{"series": "Ions by the loss of OtBu from M(OtBu)4, in the gas", "what_changes": "the central atom, M", "about": "These values are gathered from the members' own records, and the series may have further members that aren't given here. A pair of members is compared in the methods that have both. The methods disagree on it if two put it in opposite orders, each by more than any stated margin, and it's otherwise too close to tell if one is within that margin. Signs are counted likewise. A percentage is null where the mean size is within the margin. Agreement between methods doesn't show that they're right.", "quantities": [{"quantity": "the threshold at 0 K of dissociative attachment, with the electron on what is lost, in eV", "methods_and_checks": ["A threshold is the least energy that an electron has to bring for the parts at rest, with no barrier or resonance calculated, and a negative one means that the step gives out energy. Single points in PySCF, in a triple-zeta basis with diffuse functions (quadruple zeta for CCSD(T)), on ωB97X-D3(BJ) structures, with a shared spin–orbit shift and, unless the value is vertical, zero-point energy. A member may never have been made. Each ion has the lowest form that any start reached. Other isomers weren't searched for, and may lie lower. Thresholds of attachment aren't checked against measurements."], "members": [{"member": "e⁻ + Ti(OtBu)4 → Ti(OtBu)3 + OtBu⁻", "ωB97M-V": 2.34, "PBE0-D3(BJ)": 2.41, "r²SCAN-D4": 2.56, "B2GP-PLYP-D3(BJ)": 2.63}, {"member": "e⁻ + Zr(OtBu)4 → Zr(OtBu)3 + OtBu⁻", "ωB97M-V": 3.27, "PBE0-D3(BJ)": 3.21, "r²SCAN-D4": 3.08, "B2GP-PLYP-D3(BJ)": 3.33}, {"member": "e⁻ + Hf(OtBu)4 → Hf(OtBu)3 + OtBu⁻", "ωB97M-V": 3.52, "PBE0-D3(BJ)": 3.41, "r²SCAN-D4": 3.3, "B2GP-PLYP-D3(BJ)": 3.55}, {"member": "e⁻ + Sn(OtBu)4 → Sn(OtBu)3 + OtBu⁻", "ωB97M-V": 1.63, "PBE0-D3(BJ)": 1.49, "r²SCAN-D4": 1.34, "B2GP-PLYP-D3(BJ)": 1.61}], "agreement": {"margin": 0.05, "all methods": {"on_each_member's_sign": {"agree": 4, "disagree": 0}, "on_each_pair's_order": {"agree": 6, "disagree": 0}}, "PBE0-D3(BJ) against ωB97M-V": {"on_each_member's_sign": {"agree": 4, "disagree": 0}, "on_each_pair's_order": {"agree": 6, "disagree": 0}, "mean_difference": -0.06, "mean_absolute_difference_as_percent_of_the_mean_size": 3.5, "mean_absolute_difference_in_changes_between_members_as_percent_of_their_mean_size": 10.3}, "r²SCAN-D4 against ωB97M-V": {"on_each_member's_sign": {"agree": 4, "disagree": 0}, "on_each_pair's_order": {"agree": 6, "disagree": 0}, "mean_difference": -0.12, "mean_absolute_difference_as_percent_of_the_mean_size": 8.6, "mean_absolute_difference_in_changes_between_members_as_percent_of_their_mean_size": 23.6}, "B2GP-PLYP-D3(BJ) against ωB97M-V": {"on_each_member's_sign": {"agree": 4, "disagree": 0}, "on_each_pair's_order": {"agree": 6, "disagree": 0}, "mean_difference": 0.09, "mean_absolute_difference_as_percent_of_the_mean_size": 3.7, "mean_absolute_difference_in_changes_between_members_as_percent_of_their_mean_size": 14.5}}}, {"quantity": "the threshold at 0 K of dissociative ionisation, in eV", "methods_and_checks": ["A threshold is the least energy that an electron has to bring for the parts at rest, with no barrier or resonance calculated, and a negative one means that the step gives out energy. Single points in PySCF, in a triple-zeta basis with diffuse functions (quadruple zeta for CCSD(T)), on ωB97X-D3(BJ) structures, with a shared spin–orbit shift and, unless the value is vertical, zero-point energy. A member may never have been made. Each ion has the lowest form that any start reached. Other isomers weren't searched for, and may lie lower. The check that follows covers only the members that are marked as within it. On 16 measured thresholds of dissociative ionisation (of halomethanes, three hydrides and three carbonyls), ωB97M-V is off by a mean of 0.25 eV (2.1%), which passes the limit of 3% that was set beforehand, as do its trends."], "members": [{"member": "e⁻ + Ti(OtBu)4 → Ti(OtBu)3⁺ + OtBu + 2 e⁻", "ωB97M-V": 10.47, "PBE0-D3(BJ)": 10.26, "r²SCAN-D4": 10.23, "B2GP-PLYP-D3(BJ)": 10.42}, {"member": "e⁻ + Zr(OtBu)4 → Zr(OtBu)3⁺ + OtBu + 2 e⁻", "ωB97M-V": 10.59, "PBE0-D3(BJ)": 10.38, "r²SCAN-D4": 10.3, "B2GP-PLYP-D3(BJ)": 10.63}, {"member": "e⁻ + Hf(OtBu)4 → Hf(OtBu)3⁺ + OtBu + 2 e⁻", "ωB97M-V": 10.89, "PBE0-D3(BJ)": 10.66, "r²SCAN-D4": 10.63, "B2GP-PLYP-D3(BJ)": 10.92}, {"member": "e⁻ + Sn(OtBu)4 → Sn(OtBu)3⁺ + OtBu + 2 e⁻", "ωB97M-V": 10.27, "PBE0-D3(BJ)": 9.97, "r²SCAN-D4": 9.89, "B2GP-PLYP-D3(BJ)": 10.19}], "agreement": {"margin": 0.05, "all methods": {"on_each_member's_sign": {"agree": 4, "disagree": 0}, "on_each_pair's_order": {"agree": 6, "disagree": 0}}, "PBE0-D3(BJ) against ωB97M-V": {"on_each_member's_sign": {"agree": 4, "disagree": 0}, "on_each_pair's_order": {"agree": 6, "disagree": 0}, "mean_difference": -0.237, "mean_absolute_difference_as_percent_of_the_mean_size": 2.3, "mean_absolute_difference_in_changes_between_members_as_percent_of_their_mean_size": 14.6}, "r²SCAN-D4 against ωB97M-V": {"on_each_member's_sign": {"agree": 4, "disagree": 0}, "on_each_pair's_order": {"agree": 6, "disagree": 0}, "mean_difference": -0.292, "mean_absolute_difference_as_percent_of_the_mean_size": 2.8, "mean_absolute_difference_in_changes_between_members_as_percent_of_their_mean_size": 22.7}, "B2GP-PLYP-D3(BJ) against ωB97M-V": {"on_each_member's_sign": {"agree": 4, "disagree": 0}, "on_each_pair's_order": {"agree": 6, "disagree": 0}, "mean_difference": -0.015, "mean_absolute_difference_as_percent_of_the_mean_size": 0.5, "mean_absolute_difference_in_changes_between_members_as_percent_of_their_mean_size": 22.2}}}, {"quantity": "the threshold at 0 K of dissociative attachment, with the electron on what remains, in eV", "methods_and_checks": ["A threshold is the least energy that an electron has to bring for the parts at rest, with no barrier or resonance calculated, and a negative one means that the step gives out energy. Single points in PySCF, in a triple-zeta basis with diffuse functions (quadruple zeta for CCSD(T)), on ωB97X-D3(BJ) structures, with a shared spin–orbit shift and, unless the value is vertical, zero-point energy. A member may never have been made. Each ion has the lowest form that any start reached. Other isomers weren't searched for, and may lie lower. Thresholds of attachment aren't checked against measurements."], "members": [{"member": "e⁻ + Ti(OtBu)4 → Ti(OtBu)3⁻ + OtBu", "ωB97M-V": 3.91, "PBE0-D3(BJ)": 4.08, "r²SCAN-D4": 4.21, "B2GP-PLYP-D3(BJ)": 4.4}, {"member": "e⁻ + Zr(OtBu)4 → Zr(OtBu)3⁻ + OtBu", "ωB97M-V": 4.72, "PBE0-D3(BJ)": 4.64, "r²SCAN-D4": 4.56, "B2GP-PLYP-D3(BJ)": 4.83}, {"member": "e⁻ + Hf(OtBu)4 → Hf(OtBu)3⁻ + OtBu", "ωB97M-V": 4.91, "PBE0-D3(BJ)": 4.77, "r²SCAN-D4": 4.74, "B2GP-PLYP-D3(BJ)": 4.99}, {"member": "e⁻ + Sn(OtBu)4 → Sn(OtBu)3⁻ + OtBu", "ωB97M-V": 0.39, "PBE0-D3(BJ)": 0.31, "r²SCAN-D4": 0.24, "B2GP-PLYP-D3(BJ)": 0.48}], "agreement": {"margin": 0.05, "all methods": {"on_each_member's_sign": {"agree": 4, "disagree": 0}, "on_each_pair's_order": {"agree": 6, "disagree": 0}}, "PBE0-D3(BJ) against ωB97M-V": {"on_each_member's_sign": {"agree": 4, "disagree": 0}, "on_each_pair's_order": {"agree": 6, "disagree": 0}, "mean_difference": -0.0325, "mean_absolute_difference_as_percent_of_the_mean_size": 3.4, "mean_absolute_difference_in_changes_between_members_as_percent_of_their_mean_size": 6.5}, "r²SCAN-D4 against ωB97M-V": {"on_each_member's_sign": {"agree": 4, "disagree": 0}, "on_each_pair's_order": {"agree": 6, "disagree": 0}, "mean_difference": -0.045, "mean_absolute_difference_as_percent_of_the_mean_size": 5.6, "mean_absolute_difference_in_changes_between_members_as_percent_of_their_mean_size": 9.9}, "B2GP-PLYP-D3(BJ) against ωB97M-V": {"on_each_member's_sign": {"agree": 4, "disagree": 0}, "on_each_pair's_order": {"agree": 6, "disagree": 0}, "mean_difference": 0.193, "mean_absolute_difference_as_percent_of_the_mean_size": 5.5, "mean_absolute_difference_in_changes_between_members_as_percent_of_their_mean_size": 8.7}}}]}